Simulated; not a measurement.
{"formula": "Mn5SnO8", "space_group": "I-4m2", "property": "band gap", "method": {"name": "HSE06, without phonons or spin–orbit coupling", "program": "dft", "known_error": "In our tests HSE06 left no gap in two magnets that are measured to have one of about 1 eV or more."}, "notes": ["The calculation keeps the crystal's symmetry, so it could miss a gap that needs orbitals or charges to order, or atoms to pair.", "The remaining notes are on the crystal's structure and ground state.", "r²SCAN+U can choose the wrong magnetic order, or give one to a crystal that really has none."], "caution": "The crystal's structure or ground state is in some doubt; see the notes after the results.", "structure": {"cell": {"a": 6.037, "c": 9.123}, "sites": [["Mn", "2a", 0, 0, 0], ["Mn", "8i", 0.2573, 0, 0.3705], ["Sn", "2c", 0, 0.5, 0.25], ["O", "8i", 0.2296, 0, 0.6242], ["O", "8i", 0.2716, 0, 0.1296]], "relaxed_in": "r²SCAN+U (U = 1.7 eV on Mn)", "starting_structure": "a calculated one from the Materials Project"}, "values": {"band_gap_eV": 0.0, "sizes_of_the_largest_moments_within_atomic_spheres_μB": {"Mn": 3.97}}, "ground_state": {"method": "r²SCAN+U", "program": "dft", "energy_above_hull_meV_per_atom": 98, "band_gap_eV": 0.0, "band_gap_with_spin_orbit_eV": 0.0, "magnetic_order": "antiferromagnetic", "kind_of_order_is_decided_in_this_method": false}, "notes_on_the_results": {"notes": ["The remaining notes are on the crystal's structure and ground state.", "Another structure of this formula, one built by analogy in space group R-3m, lies 63 meV per atom below the crystal.", "The crystal comes out as a metal with its U, which suits insulators: a U favours moments, and an order of charges or orbitals that would open a gap can be missed."]}, "run_times": {"this_property": ["HSE06 single point with band energies, 2 runs (28 atoms, 75 k-points, bands at 6 k-points, spin-polarised): 2.2 to 2.4 min each on 32 vCPUs (Intel Xeon).", "PBEsol+U single point, 2 runs (28 atoms, 8 k-points, spin-polarised): 10 to 12 s each on 4 vCPUs (Intel Xeon).", "PBEsol+U search for the lowest filling of the orbitals (28 atoms, 8 k-points, spin-polarised, light settings): 27 s on 4 vCPUs (Intel Xeon).", "Together these used 2.5 vCPU-hours."]}}